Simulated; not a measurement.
{"material": "amorphous Hf₆₇Sr₂₄Zr₉ oxide", "family": "amorphous high-κ oxides", "design": {"base": "Hf", "second": "Zr", "second_percent": 9, "third": "Sr", "third_percent": 24, "fourth": null, "fourth_percent": 0, "nitrogen": 0}, "nominal_atomic_percent": {"Hf": 24.28, "O": 63.77, "Sr": 8.7, "Zr": 3.26}, "method": "One cell of this glass, which learned potentials quenched from the melt and DFT then relaxed. One cell's values scatter about the glass's. Springs kept the hot anions from pairing. So fast a quench leaves more disorder than a real glass has, and the composition may really crystallise or unmix. VASP then calculated the cells in r²SCAN+rVV10 at one k-point, without spin. A cell counts as relaxed if no force is over 0.15 eV/Å. A learned potential proposes how the ions follow a strain or a field, and directions in which it slides are pinned. That can leave one cell's modulus a fifth too high. The moduli are Voigt's averages, an upper bound. Neighbours are counted within 1.32 times the cation's usual distance to its three nearest anions, and their means are over the cations. The mean bond length averages each kind of bond's median. The formation energy is from the elements' crystals and molecules, whose runs had their own cutoff and k-meshes, with no correction. The electrons' responses are plain r²SCAN's. The spectrum is of independent electrons on a finer mesh, with the empty bands raised by HSE06's shift. Tauc's line is fitted where α is 30,000 to 200,000 per cm, and no gap is given where it ends well below the cells' lowest transitions. The index is at 633 nm, from ε∞ in a finite field, with that spectrum's dispersion.", "check_against_measurements": {"summary": "Against measurements on dense films and bulk glasses of oxides and oxynitrides, this method's mean error, and its root-mean-square error in a change, were: density 1% low and 5% (45 cases); Young's modulus 18% low and 21% (29 cases); index 1% high and 3% (34 cases); dielectric constant κ 3% low and 37% (76 cases); Tauc gap 13% low and 23% (31 cases, and 1 with no value). Over amorphous materials of all sorts, they were 1% high and 2% for 50 bond lengths, and 1% high and 13% for 53 coordination numbers. No formation energy or thermal conductivity was compared.", "properties": {"density": {"bar": "met", "least_change_taken_as_resolved": "12%"}, "Young's modulus": {"bar": "missed, with an error in a change of 21% (23% among films), against a bar of 11% and 64% for predicting no change", "least_change_taken_as_resolved": "26%"}, "refractive index": {"bar": "missed, with an error in a change of 4.1% among films, against a bar of 3.5% and 19% for predicting no change", "least_change_taken_as_resolved": "7%"}, "dielectric constant κ": {"bar": "missed, with an error in a change of 37% (45% among films), against a bar of 15% and 90% for predicting no change", "least_change_taken_as_resolved": "57%"}, "Tauc gap": {"bar": "missed, with an error in a change of 23%, against a bar of 9% and 39% for predicting no change", "least_change_taken_as_resolved": "26%"}, "mean bond length": {"bar": "missed, with an error in a change of 2.7% among films, against a bar of 2% and 22% for predicting no change", "least_change_taken_as_resolved": "4%"}, "mean coordination number": {"bar": "missed, with an error in a change of 13% (15% among films), against a bar of 10% and 69% for predicting no change", "least_change_taken_as_resolved": "17%"}}}, "atoms_in_the_cell": {"Hf": 25, "O": 65, "Sr": 9, "Zr": 3}, "density_g_per_cm3": 7.75, "youngs_modulus_gpa": 127.807, "mean_coordination": 6.351, "mean_bond_length_angstrom": 2.227, "formation_energy_ev_per_atom": -3.662, "bulk_modulus_gpa": 117.154, "shear_modulus_gpa": 48.479, "failures": [], "structure_from_the_learned_potential": {"cubic_cell_side_angstrom": 11.246, "positions_angstrom": {"Hf": [[10.617, 5.375, 1.318], [10.525, 0.032, 9.559], [4.925, 5.663, 0.56], [4.166, 2.696, 9.849], [6.893, 0.685, 3.931], [7.783, 9.292, 9.078], [7.499, 3.394, 2.341], [1.998, 3.588, 1.792], [10.391, 7.963, 6.269], [10.227, 3.208, 10.484], [0.654, 5.643, 4.678], [7.103, 3.873, 10.446], [8.005, 6.337, 4.603], [10.529, 7.471, 9.93], [2.554, 11.068, 10.126], [1.563, 9.744, 4.545], [4.383, 4.88, 3.593], [4.808, 8.656, 10.434], [7.636, 1.279, 8.209], [6.678, 3.788, 5.617], [7.515, 9.503, 5.857], [7.596, 7.698, 0.673], [1.642, 1.974, 4.433], [10.271, 0.395, 5.849], [2.963, 4.656, 6.688]], "O": [[0.8, 3.902, 3.613], [5.743, 4.456, 2.068], [1.633, 1.652, 2.339], [9.68, 0.843, 7.769], [8.417, 7.543, 10.019], [9.963, 6.066, 5.628], [3.368, 1.153, 8.591], [7.886, 7.02, 2.639], [1.324, 5.604, 1.349], [7.706, 2.268, 6.44], [11.07, 9.899, 6.148], [6.975, 10.709, 7.505], [3.455, 1.327, 11.14], [7.676, 5.247, 6.53], [8.675, 9.351, 1.576], [8.638, 8.554, 7.299], [0.091, 7.387, 7.939], [0.273, 9.366, 2.79], [6.622, 7.797, 5.397], [5.916, 8.45, 8.695], [8.189, 4.341, 4.019], [2.812, 3.645, 8.603], [8.563, 3.242, 9.191], [0.2, 2.931, 8.962], [9.028, 8.375, 4.665], [2.472, 9.155, 6.385], [3.341, 3.18, 3.329], [10.029, 9.398, 9.499], [6.968, 5.747, 0.044], [0.785, 10.93, 11.004], [3.581, 9.868, 0.259], [8.28, 1.534, 2.661], [5.586, 7.681, 1.0], [0.224, 3.412, 0.783], [8.906, 4.064, 0.87], [3.372, 9.493, 8.98], [2.708, 0.271, 4.792], [8.249, 11.207, 9.653], [6.148, 2.545, 3.995], [0.219, 2.048, 6.126], [3.107, 6.45, 7.773], [6.731, 9.377, 10.899], [0.914, 4.803, 6.492], [10.234, 7.335, 0.79], [3.842, 6.917, 10.571], [9.888, 1.328, 10.997], [1.047, 0.191, 8.489], [0.724, 7.701, 4.944], [0.217, 0.404, 4.21], [5.921, 10.473, 5.062], [4.944, 4.215, 6.516], [10.61, 5.388, 10.321], [2.671, 2.677, 6.117], [8.538, 11.085, 4.947], [2.985, 9.249, 3.286], [2.826, 5.559, 4.857], [6.0, 11.032, 2.481], [3.364, 4.007, 0.287], [1.256, 7.843, 10.108], [6.073, 2.124, 9.202], [6.721, 2.568, 0.555], [3.815, 6.196, 2.271], [5.989, 5.562, 4.527], [5.269, 4.493, 9.935], [10.47, 6.225, 3.129]], "Sr": [[2.05, 8.035, 1.337], [9.857, 4.009, 7.047], [5.262, 8.477, 3.36], [10.862, 0.472, 1.849], [7.5, 0.231, 0.65], [4.186, 10.849, 6.778], [1.919, 5.375, 10.043], [5.765, 6.487, 7.393], [3.676, 0.293, 2.195]], "Zr": [[2.114, 8.134, 8.056], [1.594, 2.053, 7.78], [9.875, 8.275, 2.738]]}}, "structure_relaxed_by_dft": {"cubic_cell_side_angstrom": 11.204, "positions_angstrom": {"Hf": [[10.532, 5.34, 1.307], [10.495, 0.044, 9.519], [4.911, 5.663, 0.537], [4.155, 2.703, 9.819], [6.883, 0.692, 3.96], [7.748, 9.285, 9.032], [7.441, 3.365, 2.34], [1.981, 3.579, 1.763], [10.357, 7.936, 6.247], [10.186, 3.194, 10.432], [0.658, 5.636, 4.657], [7.082, 3.827, 10.414], [7.98, 6.299, 4.582], [10.462, 7.433, 9.872], [2.542, 11.051, 10.103], [1.556, 9.731, 4.538], [4.37, 4.857, 3.563], [4.8, 8.657, 10.415], [7.613, 1.279, 8.167], [6.652, 3.758, 5.574], [7.478, 9.427, 5.835], [7.602, 7.659, 0.648], [1.637, 1.985, 4.414], [10.221, 0.398, 5.81], [2.965, 4.68, 6.663]], "O": [[0.803, 3.898, 3.591], [5.709, 4.451, 2.025], [1.61, 1.649, 2.321], [9.648, 0.869, 7.724], [8.362, 7.49, 9.911], [9.933, 6.036, 5.611], [3.386, 1.156, 8.576], [7.848, 6.991, 2.631], [1.282, 5.593, 1.304], [7.586, 2.122, 6.31], [11.025, 9.872, 6.147], [6.96, 10.656, 7.479], [3.4, 1.371, 11.125], [7.673, 5.158, 6.534], [8.656, 9.34, 1.575], [8.622, 8.51, 7.279], [0.09, 7.334, 7.918], [0.282, 9.332, 2.774], [6.6, 7.701, 5.428], [5.864, 8.465, 8.651], [8.187, 4.29, 4.003], [2.807, 3.646, 8.563], [8.525, 3.207, 9.126], [0.207, 2.886, 8.928], [8.986, 8.326, 4.655], [2.44, 9.115, 6.374], [3.323, 3.161, 3.29], [9.975, 9.371, 9.463], [6.948, 5.735, 0.007], [0.766, 10.888, 10.968], [3.588, 9.878, 0.281], [8.264, 1.529, 2.677], [5.578, 7.656, 0.996], [0.186, 3.392, 0.803], [8.821, 4.034, 0.822], [3.361, 9.484, 8.966], [2.709, 0.29, 4.808], [8.222, 11.193, 9.611], [6.091, 2.551, 3.924], [0.219, 2.059, 6.085], [3.111, 6.436, 7.774], [6.734, 9.347, 10.858], [0.92, 4.81, 6.484], [10.05, 7.271, 0.769], [3.816, 6.925, 10.518], [9.837, 1.324, 10.96], [1.064, 0.182, 8.45], [0.721, 7.687, 4.904], [0.234, 0.39, 4.196], [5.895, 10.409, 5.05], [4.94, 4.226, 6.492], [10.564, 5.351, 10.257], [2.677, 2.703, 6.079], [8.522, 10.986, 4.902], [2.987, 9.243, 3.284], [2.813, 5.549, 4.816], [6.006, 10.976, 2.506], [3.359, 4.03, 0.256], [1.215, 7.852, 10.111], [6.057, 2.133, 9.168], [6.638, 2.525, 0.564], [3.781, 6.176, 2.248], [6.004, 5.501, 4.467], [5.268, 4.509, 9.859], [10.431, 6.209, 3.113]], "Sr": [[2.073, 8.014, 1.342], [9.863, 3.995, 7.023], [5.249, 8.438, 3.362], [10.804, 0.464, 1.848], [7.489, 0.216, 0.672], [4.196, 10.771, 6.787], [1.907, 5.381, 9.991], [5.847, 6.338, 7.641], [3.693, 0.333, 2.215]], "Zr": [[2.109, 8.12, 8.067], [1.615, 2.051, 7.733], [9.838, 8.248, 2.733]]}}, "run_times": ["melt and quench on the learned potential PET-MAD-S 1.6 (with VASP's single points, to correct its pressure), 6 runs (99 to 102 atoms): 5,994 to 8,100 s each on 4 vCPUs (AMD EPYC).", "r²SCAN+rVV10 relaxation in VASP, 6 runs (99 to 102 atoms): 289 to 585 s each on 16 vCPUs (AMD EPYC, Intel Xeon).", "r²SCAN response to a field in VASP, 4 runs (99 to 102 atoms): 1,212 to 2,499 s each on 16 vCPUs (AMD EPYC, Intel Xeon).", "r²SCAN+rVV10 force constants in VASP, 4 runs (99 to 102 atoms): 698 to 1,537 s each on 16 vCPUs (AMD EPYC, Intel Xeon).", "r²SCAN+rVV10 elastic constants in VASP, 6 runs (99 to 102 atoms): 827 to 1,482 s each on 16 vCPUs (AMD EPYC, Intel Xeon).", "HSE06 levels in VASP, 4 runs (99 to 102 atoms): 241 to 403 s each on 16 vCPUs (AMD EPYC, Intel Xeon).", "r²SCAN optical spectrum in VASP, 4 runs (99 to 102 atoms): 525 to 1,126 s each on 16 vCPUs (AMD EPYC, Intel Xeon)."]}